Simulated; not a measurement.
{"formula": "MgSiN2", "space_group": "Pna2_1", "property": "point defect", "of": {"defect": "O on N's site", "site": ["N", "4a", 0.0484, 0.5953, 0.3594]}, "method": {"name": "r²SCAN supercell at one k-point, searched from several starting structures in PBEsol, relaxed in VASP, given its energies by single points in our DFT code, corrected for its size, and set against HSE06's band edges", "program": "VASP 6.6.1 for the supercells' structures, with our DFT code for their energies, our DFT code for the band edges and the permittivity, and pydefect 0.10.1 for the correction", "known_error": "Twenty donors' levels were 0.15 eV from measured ones on average, but the seven deeper than 0.1 eV were 0.4 off and the worst 1.4; formation energies were 0.5 eV off for Schottky and Frenkel pairs, nearly all in halides, and a like calculation of neutral oxygen vacancies was 0.8 eV off. All those tests but the oxygen vacancies' had VASP's energies for the supercells, and not our DFT code's. The cells weren't relaxed again in our DFT code, which would usually change the energies only slightly."}, "notes": ["The remaining notes are on the crystal's structure and ground state.", "The gap in r²SCAN is typically 20 to 30% too narrow, by our tests."], "caution": "Some of these results are doubtful; see the notes after them.", "values": {"host_band_gap_eV": 5.53, "stable_charges": null, "transition_levels": [{"charges": "+1/0", "above_valence_band_eV": null, "below_conduction_band_eV": null}, {"charges": "0/-1", "above_valence_band_eV": null, "below_conduction_band_eV": null}], "formation_energy_with_fermi_level_at_valence_band_top_eV": {"+1": -2.06, "0": null, "-1": 7.75, "-2": 13.74, "-3": 19.8}, "formation_energy_with_fermi_level_in_mid_gap_eV": 0.7, "growth_for_these_energies": {"favours_the_defect": "most", "chemical_potentials_from_elements_at_0_K_eV": {"O": -4.96, "N": -2.25}, "in_equilibrium_with": ["elemental Si", "solid Si₃N₄ from the Materials Project", "solid MgO from the Materials Project"]}, "unpaired_electrons": {"+1": 0, "0": 1, "-1": 0}}, "structure": {"cell": {"a": 5.271, "b": 6.454, "c": 4.985}, "sites": [["Mg", "4a", 0.0846, 0.1228, 0], ["Si", "4a", 0.0701, 0.6255, 0.0124], ["N", "4a", 0.0484, 0.5953, 0.3594], ["N", "4a", 0.1094, 0.1557, 0.423]], "relaxed_in": "r²SCAN", "starting_structure": "a calculated one from the Materials Project"}, "ground_state": {"method": "r²SCAN", "program": "our DFT code", "energy_above_hull_meV_per_atom": 0, "magnetic_order": "none"}, "notes_on_the_results": {"notes": ["Charges from +1 to −3 were calculated, in a supercell of 64 atoms whose images lie 9.7 Å apart. There, at one mean-value k-point, away from Γ, VASP relaxed 20 defect structures with PBEsol, and then, with r²SCAN, the best at each charge that the defect held. A relaxation stops, often at its first step in the second functional, once it is predicted to gain under 4 meV more in the first or 8 meV in the second, and that gain is counted. One that runs out of steps may have up to 50 meV left. The size correction (after Kumagai and Oba) uses a static permittivity of 7.5 to 9.3 by axis. Of two sites it is on the one that is lowest at a charge of +1, by 0.11 eV in PBEsol. Its other charges were started only there, and on another site its levels may differ.", "Aligned by the mean electrostatic potential, HSE06's valence-band top lies 0.67 eV below r²SCAN's, and its conduction-band bottom 0.09 eV above r²SCAN's, whose gap is 4.78 eV with the supercell's settings. Unless it is said below, a deep level stays put while those edges move, so its depth changes by that edge's shift.", "The formation energies and levels are from single points in our DFT code with r²SCAN, at the same k-point, on the structures that VASP relaxed: the perfect cell's and the defect's at charges of +1, 0, −1, −2 and −3, and also as the trapped electron distorts it. The elements' energies are our DFT code's too, as the chemical potentials are. The structures, the spins, the orbitals that decide which states count and the relaxation that follows a capture are VASP's. So are r²SCAN's own gap and band edges above.", "The charges' crossing (+1/−1) lies 4.90 eV above the valence-band top.", "At a charge of +1, it has 2 Si at 1.79 Å and 2 Mg at 2.12 to 2.15 Å, where N had 2 Si at 1.74 Å and 2 Mg at 2.07 Å. At a charge of −1, it has 1 Si at 1.61 Å and 2 Mg at 1.87 to 1.96 Å, where N had 2 Si at 1.74 Å and 2 Mg at 2.07 Å, and lies 1.2 Å off the site. At a charge of 0 the defect has the localised electron. 38% of its orbital is on one Si, with 20% on one O and 23% in all on two N nearby. The Si's 3 bonds to N, of 1.72 Å, lengthen by 0.04 Å, and its bond to O, of 1.78 Å, lengthens by 0.65 Å. Another bond of 1.81 Å, between one O and one Si, shortens by 0.16 Å.", "The following capture's numbers are only for information, and aren't settled, since the energy of one of its two charges isn't. At a charge of 0 the defect can capture a hole from the valence-band top, which frees 4.74 eV. The atoms then move, by 3.0 amu^½ Å in mass-weighted distance, and give 2.35 eV to phonons, so the emission peaks at 2.38 eV. Of that relaxation, 0.26 eV is the correction for the cell's size, mostly for the ions' polarisation beyond it. The motion and its forces are only those within the cell. By the forces that set off that motion, the phonons' mean energy is 57 meV, and so the Huang–Rhys factor is 41. That makes the band 0.87 eV wide at half its height in the cold, and 0.96 eV at 300 K. The two states' parabolas cross 0.60 eV up, which is the classical barrier to capture without light. Any error in HSE06's gap passes into these energies.", "At a charge of 0 the electron is loosely trapped. In our tests such ones came out up to 1.1 eV deeper than in HSE06, so that charge's energy and levels aren't settled.", "These numbers aren't settled, and are only for information. The charges that came out stable are +1, 0 and −1. With the Fermi level at the valence-band top, the formation energy came out at 2.67 eV at a charge of 0. A localised carrier's energy is from an orbital of the distorted cell without it, and moves with its band edge from r²SCAN to HSE06. Counted from the valence-band top, the runs put the level (+1/0) at 4.74 eV and the level (0/−1) at 5.08 eV.", "N₂ and O₂ are taken as no richer than at 1000 K and 1 bar, and all else is at 0 K. With the Fermi level less than 2.06 eV above the valence-band top its energy is below zero, so it would form until it had pushed the Fermi level back.", "The size correction reaches 2.1 eV, so the energy at a charge of −3 is less sure. Only the nearest neighbours are listed, so longer bonds may be left out. HSE06 often makes so wide a gap too narrow, by a few tenths of an eV or, in the widest, by over 2 eV, so levels may lie further from one edge or both than is given, and one just inside the true gap may be missed. The edges' error also passes into the formation energies of charged states, and of those with a shallow or localised carrier.", "The remaining notes are on the crystal's structure and ground state.", "Learned potentials relaxed some other structures of this formula and put them higher, and DFT didn't calculate them, so one may still be lower."]}, "run_times": {"this_property": ["Our DFT code, r²SCAN single point, 8 runs: from 8 s (16 atoms, 72 k-points) to 46 s (64 atoms, 1 k-point, spin-polarised, charged cell) on 4 vCPUs (Intel Xeon), summing to 3.1 min.", "Our DFT code, HSE06 single point with band energies (16 atoms, 36 k-points, bands at 1 k-point): 19 s on 16 vCPUs (AMD EPYC).", "Our DFT code, r²SCAN single point with band energies, 2 runs (16 atoms, 108 k-points): 9 s (bands at 4 k-points) and 15 s (bands at 14 k-points) on 4 vCPUs.", "Our DFT code, r²SCAN DFPT Γ-point phonons, permittivity and Born charges with their ground state (16 atoms, 72 k-points, 288-point k-mesh for the field's response in a reduced basis): 4.5 min on 16 vCPUs (AMD EPYC).", "pydefect, finite-size charge corrections, 28 runs: 2 to 3 s each on 4 vCPUs, summing to 58 s.", "Its runs, timed or not, include those on the perfect crystal, and any on an element, but not those behind its hull of competing phases."]}}